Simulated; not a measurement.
{"fragment": "AlClI2", "formula": "AlClI2", "face": "γ-TiAl(110)", "about": "Part of a network of reactions for the thermal atomic layer deposition of TiAl on itself. The slab was cut from the crystal at rev-vdW-DF2's lattice (a = 2.808, c = 4.064 Å), and is 8.4 Å thick, with its lowest 57% of atoms held and Al outermost. Its indices are those of the usual four-atom cell, whose a is √2 times that one. In rev-vdW-DF2 it had the lowest surface energy, by only 1 to 3%, of 8 endings of 5 low-index faces that aren't polar, each in its smallest cell, at chemical potentials midway between those of the film's equilibria with its two neighbouring solids. In rev-vdW-DF2's tests of this slab with Cl, CO and an adatom, a finer k-mesh than the energies' moved an energy of adsorption by up to 0.02 eV (1.3%), a wider cell (where the site was the same) by 0.02 eV (1.4%), and more held layers by 0.09 eV (6.0%), where the percentages are of those energies' mean size. The film is taken to be this form of the crystal, though it may grow in another, or be amorphous. The clean slab has no moment in rev-vdW-DF2, but r²SCAN+rVV10 has a magnetic state that is 5 meV an atom lower, which isn't used.", "method": "Plane-wave PAW DFT. rev-vdW-DF2 made the structures and vibrations, from starts that learned potentials proposed, and r²SCAN+rVV10, optB88-vdW and RPBE are single points on those structures. optB88-vdW is close kin to rev-vdW-DF2, so their agreement shows little, and RPBE has no dispersion, so it binds large fragments too weakly. A star marks what is adsorbed. Each fragment is alone in its cell on a clean face, where a film that grows is crowded and rough. Energies are electronic, with no zero-point energy unless they say so. The slab is Al48Ti36, with its lowest 48 atoms held, in a cell of 1.37 nm² by 25 Å, with a dipole correction. Its k-mesh is 2×2 shifted for structures and 3×3 for energies, which are extrapolated from a Gaussian smearing of 0.2 eV. Each energy had a search for lower electronic states. rev-vdW-DF2's also tested for a magnet, and the other methods have spin only where it found one. Free molecules and solids were relaxed in rev-vdW-DF2 too, in cells and meshes of their own, and each method has one cutoff for them and the slab. Atoms count as bonded within 1.22 times the sum of their covalent radii plus 0.1 Å, and hollows of different stacking aren't told apart. Wavenumbers are with the slab held still, so by the reduced mass the stretch of a bond to one of its atoms is too low, by up to about half where that atom is much the lighter.", "search": "The learned potential PET-MAD relaxed 56 starts, which were made by docking it at random sites. It then tried 32 changes to the lowest. Another learned potential relaxed 96 more starts. DFT relaxed 3 of the proposed structures.", "known_errors": ["Against 9 binding energies of H, O and small molecules on Ru, Rh and Ir, derived from measurements, the mean absolute error was 0.33 eV (29% of the mean size) in rev-vdW-DF2, 0.49 (43%) in r²SCAN+rVV10, 0.33 (29%) in optB88-vdW and 0.29 (25%) in RPBE. In rev-vdW-DF2, all of them were too strong. RPBE's error is mostly that of NH₃ and two alkanes, which it binds too weakly or not at all. In rev-vdW-DF2, 7 differences between them of over 0.2 eV (0.61 on average) were 25% off, and 100% had the right sign. So rev-vdW-DF2 missed our pass mark (0.2 eV and 25%, with differences under 50% off and 85% right in sign). Trends between faces are barely tested. No measured case had a halogen, a precursor or a large ligand, or was on Mo or a compound.", "In all 26 whole reactions that were checked against tabulated enthalpies (of metal halides, carbonyls and RuO₄), all four methods put the way from the gaseous precursor to the film too far uphill, by a mean 1.6 to 1.9 eV a molecule (47% to 57% of the mean size). Their spread doesn't show this error, and how it's shared among the steps is unknown.", "A random 75 early fragments were searched again, about three times as hard and from another seed. In rev-vdW-DF2 that found a state over 0.1 eV lower (3% of a mean formation energy) in 6 of them, by at most 0.8 eV. The larger ones among them had had about 50 to 65 starts on PET-MAD, where later ones have 112."], "first_starts_that_became_something_else_on_PET-MAD": {"AlClI* + I*": 23, "AlCl* + 2 I*": 1, "AlI2* + Cl*": 1}, "adsorption_energy_eV": {"reaction": "AlClI2(g) → AlClI2*", "rev-vdW-DF2": -2.23, "r²SCAN+rVV10": -2.35, "optB88-vdW": -2.21, "RPBE": -1.3, "range": "1.05 eV, 52% of their mean size (0.14 eV without RPBE)", "signs": "agree"}, "formation_energy_eV": {"reaction": "Al(solid) + HCl(g) + 2 HI(g) → AlClI2* + 1.5 H2(g)", "rev-vdW-DF2": -5.03, "r²SCAN+rVV10": -5.27, "optB88-vdW": -5.26, "RPBE": -4.04, "range": "1.23 eV, 25% of their mean size (0.24 eV without RPBE)", "signs": "agree"}, "desorption": {"about": "Whole, by detailed balance with an ideal gas, assuming that every collision sticks with no barrier, on 15 sites a nm². It may react sooner. The adsorbate's atoms vibrate harmonically on a rigid slab, with imaginary modes and those under 50 cm⁻¹ raised to that, which understates the entropy of what is loosely bound.", "°C": [200, 300, 400], "rev-vdW-DF2_zero_point_change_on_adsorbing_eV": 0.01, "free_energy_of_adsorption_at_10_Pa_eV": {"rev-vdW-DF2": [-0.86, -0.59, -0.32], "r²SCAN+rVV10": [-0.98, -0.71, -0.44], "optB88-vdW": [-0.84, -0.56, -0.3], "RPBE": [0.07, 0.34, 0.61]}, "log10_rate_constant_per_s": {"rev-vdW-DF2": [-5.5, -1.6, 1.2], "r²SCAN+rVV10": [-6.8, -2.6, 0.3], "optB88-vdW": [-5.3, -1.4, 1.4], "RPBE": [4.4, 6.6, 8.1], "range": [11.2, 9.2, 7.8], "range_without_RPBE": [1.5, 1.2, 1.1]}}, "in_rev-vdW-DF2": {"bonded": "Al to 4 Al and 1 Ti; Cl to 1 Al; I to 1 Al (×2)", "bonds_to_the_slab_Å": {"Al1–Ti(s)": [2.67], "Al1–Al(s)": [2.79, 2.86, 2.9, 3.02], "Cl2–Al(s)": [2.37], "I3–Al(s)": [2.9], "I4–Al(s)": [2.94]}, "own_bonds_Å": {"Al1–Cl2": 2.38, "Al1–I3": 2.7, "Al1–I4": 2.73}, "bader_charge_e": -1.27, "bader_charges_e": {"Al1": 1.0, "Cl2": -0.88, "I3": -0.7, "I4": -0.69}, "work_function_eV": {"clean": 4.29, "with_it": 4.72}, "d_band_centre_of_the_bonded_atoms_when_clean_eV": 1.13, "largest_move_of_a_slab_atom_Å": 0.17, "wavenumbers_cm-1": "21 31 37 59 70 89 104 139 166 237 285 291", "poses_and_their_eV_above_it_on_the_structures_mesh": [["Al to 4 Al and 1 Ti; Cl to 1 Al; I to 1 Al (×2)", 0.0], ["Al to 4 Al and 1 Ti; Cl to 1 Al; I to 1 Al (×2)", 0.03]], "structure_Å": "Al1 0.00 0.00 1.45; Cl2 -1.56 1.51 2.43; I3 2.10 0.77 2.96; I4 -1.15 -2.04 2.85; Ti(s) 0.07 -0.08 -1.21; Al(s) -2.00 -1.52 0.09; Al(s) 2.16 -1.50 -0.02; Al(s) -2.05 1.35 0.12; Al(s) 2.21 1.31 0.12"}, "run_times": ["a search for a fragment's poses with the learned potential PET-MAD (88 atoms): 208 s on 16 vCPUs (AMD EPYC).", "relaxations with a learned potential, and not DFT (88 atoms): 10 s on one shared H100.", "rev-vdW-DF2 relaxation of a slab, 4 runs (84 to 88 atoms): 24 to 91 s each on 16 vCPUs (AMD EPYC).", "rev-vdW-DF2 single point on a slab, with a search for lower electronic states, 3 runs (84 to 88 atoms): 22 to 325 s each on 16 vCPUs (AMD EPYC).", "r²SCAN+rVV10 single point on a slab, with a search for lower electronic states, 2 runs (84 to 88 atoms): 85 to 275 s each on 16 vCPUs (AMD EPYC).", "optB88-vdW single point on a slab, with a search for lower electronic states, 2 runs (84 to 88 atoms): 35 to 175 s each on 16 vCPUs (AMD EPYC, Intel Xeon).", "RPBE single point on a slab, with a search for lower electronic states, 2 runs (84 to 88 atoms): 26 to 48 s each on 16 vCPUs (AMD EPYC).", "rev-vdW-DF2 force constants of an adsorbate by finite differences in the DFT code (88 atoms): 247 s on 16 vCPUs (AMD EPYC)."]}